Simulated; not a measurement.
{"formula": "Ni15Cu4Ge", "space_group": "P4/mmm", "property": "orbital make-up of the electronic states", "method": {"name": "r²SCAN, with Löwdin's projections of the states", "program": "our DFT code", "known_error": "In our tests on 61 crystals, our DFT code and VASP agreed within 0.05 eV on a centre and 1 point on a share nine times in ten, but another choice of orbitals often changes a share by 10 to 60% of itself, and typically moves a centre by 0.1 eV, or by 0.3 for an early metal's d and 0.7 for a metal's p."}, "notes": ["Our DFT code projects the states on free atoms' orbitals, made orthogonal by Löwdin's method, and our own script averages over energy, so counts and shares are approximate.", "A shell's centre is the mean energy of the middle 80% of its filled states, over all its element's atoms, and its marks are the means around their 10% and 90% points. Its count includes its share of the bonds, so a formally empty shell has one too.", "Energies are from the Fermi level, and states are counted down to −12 eV, or −17 for Ge 4s and Ge 4p. A shell may have gaps between its marks, so its centre is a mean and needn't be a level. Weight in a distant band can pull a mark far out, and the centre too.", "Densities of states are of both spins, and are converged to about 5%, except beside narrow peaks and in dips. Those at the Fermi level are averaged over about 0.1 eV, so beside a steep edge they take in its tail.", "The rest of the states lies in shells that aren't named, such as most elements' outer s, or in no orbital, as between the atoms. Most metals' empty p shells aren't projected on, so their neighbours' counts and shares take in part of that weight.", "The remaining notes are on the crystal's structure and ground state.", "r²SCAN can give a metal moments that are too large, or that the real one lacks, and can choose the wrong order."], "caution": "The crystal's structure or ground state is in some doubt; see the notes after the results.", "structure": {"cell": {"a": 3.515, "c": 17.44}, "sites": [["Ni", "1a", 0, 0, 0], ["Ni", "2e", 0, 0.5, 0.5], ["Ni", "2g", 0, 0, 0.201], ["Ni", "2g", 0, 0, 0.4005], ["Ni", "4i", 0, 0.5, 0.1011], ["Ni", "4i", 0, 0.5, 0.3007], ["Cu", "2h", 0.5, 0.5, 0.2015], ["Cu", "2h", 0.5, 0.5, 0.4002], ["Ge", "1c", 0.5, 0.5, 0]], "relaxed_in": "r²SCAN", "starting_structure": "a calculated one from the Alexandria database"}, "values": {"filled_shells": {"Ni 3d": {"electrons_per_atom": 8.9, "centre_eV": -1.98, "lower_mark_eV": -4.1, "upper_mark_eV": -0.6}, "Cu 3d": {"electrons_per_atom": 9.7, "centre_eV": -3.09, "lower_mark_eV": -4.5, "upper_mark_eV": -1.2}, "Ge 4s": {"electrons_per_atom": 1.5, "centre_eV": -9.99, "lower_mark_eV": -11.9, "upper_mark_eV": -3.8}, "Ge 4p": {"electrons_per_atom": 3.1, "centre_eV": -5.03, "lower_mark_eV": -7.4, "upper_mark_eV": -2.2}}, "states_at_the_fermi_level_per_eV_per_atom": 0.74, "mean_states_per_eV_per_atom_in_ranges_from_the_fermi_level": {"−1.5 to 0 eV": 2.06, "−0.3 to 0 eV": 1.02, "0 to 0.3 eV": 0.76, "0 to 1.5 eV": 0.51}, "shares_at_the_fermi_level_percent": {"Ni 3d": 80, "Cu 3d": 6, "Ge 4p": 1, "Ge 4s": 1, "the rest": 12}, "states_at_the_fermi_level_per_eV_per_atom_of_its_element": {"Ni 3d": 0.79, "Cu 3d": 0.23, "Ge 4s": 0.1, "Ge 4p": 0.2}}, "ground_state": {"method": "r²SCAN", "program": "our DFT code", "energy_above_hull_meV_per_atom": 51, "magnetic_order": "ferromagnetic", "kind_of_order_is_decided_in_this_method": false}, "notes_on_the_results": {"notes": ["Within 1.5 eV of the Fermi level the density of states, per eV and atom and averaged over about 0.1 eV, is highest (3.03) at −0.90 eV. Within 1.5 eV of the Fermi level it is lowest (0.26) at +1.40 eV.", "The remaining notes are on the crystal's structure and ground state.", "The magnetic order is undecided, since the lowest states are too close to rank with confidence."]}, "run_times": {"this_property": ["Our DFT code, r²SCAN single point with density of states (20 atoms, 300 k-points, 1,444-point k-mesh for the density of states, spin-polarised): 3.8 min on 16 vCPUs (Intel Xeon)."]}}